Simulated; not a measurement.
{"formula": "C5H9N2O8Tb", "space_group": "C222_1", "property": "refractive index and optical absorption", "method": {"name": "r²SCAN+rVV10 by independent particles, moved to HSE06's gap, without excitons, local fields, phonons or spin–orbit coupling", "program": "our DFT code"}, "notes": ["The 4f electrons of Tb are held in the core, so every transition from or to them is missing, and the real crystal can absorb light below these onsets.", "The onsets share the error of HSE06's gap. In our tests on 19 crystals other than halides to which it gave over 6 eV, HSE06 missed the measured gap, mostly an edge of absorption, by 0.65 eV on average, and was usually too narrow.", "Coordinates of k are in the reciprocal axes of the conventional cell.", "The remaining notes are on the crystal's structure and ground state.", "Tb is calculated as trivalent, with its 4f electrons held in the core, so their moment and levels are left out. Its PAW file is pslibrary's, regenerated with an added f projector that was set by agreement with VASP.", "Tb's filled 4f level can really lie above the anions' bands, and narrow the gap greatly.", "The gap in r²SCAN+rVV10 is usually too narrow, unless a real 4f level lies inside it."], "structure": {"cell": {"a": 6.628, "b": 18.475, "c": 8.387}, "sites": [["N", "8c", 0.1399, 0.0603, 0.3333], ["H", "4a", 0.2571, 0, 0], ["H", "4b", 0, 0.1521, 0.25], ["H", "4b", 0, 0.8137, 0.25], ["H", "8c", 0.1583, 0.0055, 0.3276], ["H", "8c", 0.1915, 0.2104, 0.0482], ["H", "8c", 0.2365, 0.091, 0.3996], ["Tb", "4b", 0, 0.3568, 0.25], ["C", "4a", 0.4237, 0, 0], ["C", "4b", 0, 0.0932, 0.25], ["C", "4b", 0, 0.8733, 0.25], ["C", "8c", 0.2282, 0.2567, 0.97], ["O", "8c", 0.0142, 0.4495, 0.0692], ["O", "8c", 0.1649, 0.095, 0.7742], ["O", "8c", 0.1751, 0.3185, 0.0158], ["O", "8c", 0.1796, 0.2557, 0.3423]], "relaxed_in": "r²SCAN+rVV10", "starting_structure": "a measured one from the Crystallography Open Database"}, "values": {"refractive_index_at_long_wavelengths": 1.59, "electronic_permittivity": 2.52, "refractive_index_at_589_nm": 1.6, "refractive_index_at_589_nm_by_polarisation": {"along a": 1.61, "along b": 1.63, "along c": 1.57}, "birefringence_at_long_wavelengths": 0.061, "birefringence_at_589_nm": 0.063, "abbe_number": 51, "onset_of_direct_absorption_at_1_per_μm_eV": 6.44, "onset_above_band_gap_eV": 0.07, "onset_of_direct_absorption_at_10_per_μm_eV": 6.77, "direct_absorption_at_589_nm_per_μm": 0, "efficiency_of_an_ideal_solar_cell_0.5_μm_thick_by_direct_absorption_percent": 0.0}, "ground_state": {"method": "r²SCAN+rVV10", "program": "our DFT code", "energy_above_hull_meV_per_atom": 127, "magnetic_order_without_4f_moments": "none"}, "notes_on_the_results": {"notes": ["Every transition is moved up by 1.31 eV, which makes the least direct gap 6.43 eV, as in HSE06. The band gap in HSE06 is 6.37 eV, and without phonons nothing is absorbed between the two.", "The transition across r²SCAN+rVV10's least direct gap, at a point near k = (0.4, 0.5, 0), is weak: its Kane energy 2|p|²/m is 0.02 eV, as a mean over polarisations (0.01 along a, 0.02 along b and 0.05 along c). The first transition at that point whose mean Kane energy is 1 eV or more lies 0.75 eV higher.", "Some polarisation reaches 1 per μm at 6.43 eV, and at 6.58 eV all of them do, a spread of 0.15 eV. By axis, it is first reached at 6.58 eV along a, 6.56 eV along b and 6.43 eV along c.", "Up to 13 eV, the mean ε₂, smoothed, has peaks of 2.8 at 7.2 eV, 2.8 at 7.8 eV and 2.8 at 11.0 eV."], "on_the_method": {"known_error": "We have no test with 4f electrons held in the core, and in our tests on 54 other crystals with direct gaps over 1.2 eV, it missed the refractive index measured below the gap by 3% on average."}}, "run_times": {"this_property": ["Our DFT code, HSE06 single point with band energies (50 atoms, 15 k-points, bands at 7 k-points): 5.7 min on 16 vCPUs (AMD EPYC).", "Our DFT code, r²SCAN+rVV10 single point with independent-particle optics, 2 runs (50 atoms, 36 k-points): 35 s (1 k-point for the optics, 93 empty bands) and 3.3 min (133 empty bands) on 16 vCPUs (AMD EPYC).", "Together these used 2.6 vCPU-hours."]}}